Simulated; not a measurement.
{"formula": "TlC6OF5", "space_group": "P-1", "property": "band gap", "method": {"name": "HSE06, without phonons or spin–orbit coupling, but for the values that name the coupling", "program": "dft", "known_error": "In our tests on 150 semiconductors to which it gave 1 to 4 eV, HSE06 missed the measured gap by 0.3 eV on average, and was up to about 1 eV too narrow in ionic ones."}, "notes": ["The change that spin–orbit coupling makes to the gap is from HSE06 made self-consistent with it.", "In our tests on five halides of Tl or Pb, HSE06's gap with the coupling was 0.4 to 1.0 eV narrower than the measured one.", "Coordinates of k are in the reciprocal axes of the conventional cell."], "values": {"band_gap_eV": 3.62, "gap_type": "indirect", "valence_top_at": "zone-boundary point k = (0.5, 0, 0)", "conduction_bottom_at": "zone-boundary point k = (0, 0.5, −0.5)", "least_direct_gap_eV": 3.76, "least_direct_gap_at": "zone-boundary point k = (0, 0.5, −0.5)", "band_gap_with_spin_orbit_eV": 3.54, "least_direct_gap_with_spin_orbit_eV": 3.68}, "structure": {"cell": {"a": 4.161, "b": 8.913, "c": 9.683, "alpha": 109.17, "beta": 102.21, "gamma": 88.6}, "sites": [["Tl", "2i", 0.1975, 0.344, 0.3215], ["C", "2i", 0.0097, 0.8825, 0.3057], ["C", "2i", 0.0241, 0.2258, 0.6232], ["C", "2i", 0.2023, 0.1278, 0.8288], ["C", "2i", 0.2679, 0.3501, 0.6801], ["C", "2i", 0.4462, 0.2485, 0.8895], ["C", "2i", 0.4768, 0.3555, 0.8164], ["O", "2i", 0.2927, 0.454, 0.6127], ["F", "2i", 0.1715, 0.0232, 0.8979], ["F", "2i", 0.1918, 0.7869, 0.5063], ["F", "2i", 0.252, 0.9959, 0.3648], ["F", "2i", 0.2789, 0.5309, 0.1214], ["F", "2i", 0.3446, 0.7394, 0.9811]], "relaxed_in": "r²SCAN+rVV10", "starting_structure": "a measured one from the Crystallography Open Database"}, "ground_state": {"method": "r²SCAN+rVV10", "program": "dft", "energy_above_hull_meV_per_atom": 357, "band_gap_eV": 2.74, "band_gap_with_spin_orbit_eV": 2.67, "magnetic_order": "none"}, "notes_on_the_results": {"notes": ["The remaining notes are on the crystal's structure and ground state.", "Its volume ends 5% smaller than in the measured structure from which it began. The calculation leaves out thermal and zero-point expansion."]}, "run_times": {"this_property": ["HSE06 single point with band energies (26 atoms, 48 k-points, bands at 4 k-points): 29 s on 32 vCPUs (AMD EPYC).", "HSE06 single point with band energies (26 atoms, 16 k-points, bands at 1 k-point): 23 s on 16 vCPUs (AMD EPYC).", "HSE06+SOC single point with band energies (26 atoms, 16 k-points, bands at 1 k-point): 1.7 min on 32 vCPUs (AMD EPYC).", "Together these used 76 vCPU-minutes."]}}